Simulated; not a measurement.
{"formula": "RuZn2Ga", "space_group": "P2_1/m", "property": "orbital make-up of the electronic states", "method": {"name": "r²SCAN, with Löwdin's projections of the states", "program": "our DFT code", "known_error": "In our tests on 61 crystals, our DFT code and VASP agreed within 0.05 eV on a centre and 1 point on a share nine times in ten, but another choice of orbitals often changes a share by 10 to 60% of itself, and typically moves a centre by 0.1 eV, or by 0.3 for an early metal's d and 0.7 for a metal's p."}, "notes": ["Our DFT code projects the states on free atoms' orbitals, made orthogonal by Löwdin's method, and our own script averages over energy, so counts and shares are approximate.", "A shell's centre is the mean energy of the middle 80% of its filled states, over all its element's atoms, and its marks are the means around their 10% and 90% points. Its count includes its share of the bonds, so a formally empty shell has one too.", "In our tests against measurement (in arXiv:1505.05245 and arXiv:2007.11150), r²SCAN put the d states of Zn and Cd 1.6 to 3.2 eV too high.", "Energies are from the Fermi level, and states are counted down to −12 eV, or −17 for Zn 3d, Ga 4s and Ga 4p. A shell may have gaps between its marks, so its centre is a mean and needn't be a level. Weight in a distant band can pull a mark far out, and the centre too.", "Densities of states are of both spins, and are converged to about 5%, except beside narrow peaks and in dips. Those at the Fermi level are averaged over about 0.1 eV, so beside a steep edge they take in its tail.", "The rest of the states lies in shells that aren't named, such as most elements' outer s, or in no orbital, as between the atoms. Most metals' empty p shells aren't projected on, so their neighbours' counts and shares take in part of that weight."], "structure": {"cell": {"a": 4.993, "b": 4.204, "c": 5.286, "beta": 95.07}, "sites": [["Ru", "2e", 0.1703, 0.25, 0.1865], ["Zn", "2e", 0.1155, 0.25, 0.6791], ["Zn", "2e", 0.6327, 0.25, 0.5135], ["Ga", "2e", 0.6639, 0.25, 0.0223]], "relaxed_in": "r²SCAN", "starting_structure": "a calculated one from the Alexandria database"}, "values": {"filled_shells": {"Ru 4d": {"electrons_per_atom": 7.8, "centre_eV": -2.27, "lower_mark_eV": -5.1, "upper_mark_eV": -0.9}, "Zn 3d": {"electrons_per_atom": 10.0, "centre_eV": -7.77, "lower_mark_eV": -8.4, "upper_mark_eV": -7.1}, "Ga 4s": {"electrons_per_atom": 1.2, "centre_eV": -7.4, "lower_mark_eV": -10.3, "upper_mark_eV": -3.2}, "Ga 4p": {"electrons_per_atom": 2.6, "centre_eV": -4.33, "lower_mark_eV": -8.6, "upper_mark_eV": -1.2}}, "states_at_the_fermi_level_per_eV_per_atom": 0.26, "mean_states_per_eV_per_atom_in_ranges_from_the_fermi_level": {"−1.5 to 0 eV": 0.54, "−0.3 to 0 eV": 0.27, "0 to 0.3 eV": 0.26, "0 to 1.5 eV": 0.33}, "shares_at_the_fermi_level_percent": {"Ru 4d": 50, "Ga 4p": 21, "Ga 4s": 3, "Zn 3d": 2, "the rest": 23}, "states_at_the_fermi_level_per_eV_per_atom_of_its_element": {"Ru 4d": 0.51, "Zn 3d": 0.01, "Ga 4s": 0.033, "Ga 4p": 0.22}}, "ground_state": {"method": "r²SCAN", "program": "our DFT code", "energy_above_hull_meV_per_atom": 48, "magnetic_order": "none"}, "notes_on_the_results": {"notes": ["Within 1.5 eV of the Fermi level the density of states, per eV and atom and averaged over about 0.1 eV, is highest (1.19) at −1.35 eV. It stays above half of that from −2.53 to −0.98 eV, which reaches beyond those 1.5 eV. Within 1.5 eV of the Fermi level it is lowest (0.22) at +0.55 eV."]}, "run_times": {"this_property": ["Our DFT code, r²SCAN single point with density of states (8 atoms, 441 k-points, 2,704-point k-mesh for the density of states): 28 s on 16 vCPUs (AMD EPYC)."]}}